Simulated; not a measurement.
{"formula": "Ca6MgIn", "space_group": "I4/mmm", "property": "electric field gradients and quadrupole couplings", "method": {"name": "r²SCAN", "program": "dft", "known_error": "In our tests on 74 crystals, 83 quadrupole couplings of various elements lay typically 10% from the measured ones, and within 25% four times in five, though small ones can be far off."}, "notes": ["The gradients are for atoms at rest. Vzz is the tensor's principal value of largest size. A coupling is the size of eQVzz/h, for the isotope's tabulated quadrupole moment Q (Stone, IAEA, INDC(NDS)-0833, 2021). A site's number counts its element's sites in the structure's order.", "Spin–orbit coupling is left out, which can move the gradients at and beside In. In our tests it moved some heavy elements' by next to nothing, and Bi's in Bi₂Se₃ by over half."], "caution": "Some of these results are doubtful; see the notes after them.", "values": {"sites": {"Ca1": {"Vzz_1e21_V_per_m2": -0.15, "asymmetry": 0.0, "isotope": "43Ca", "quadrupole_coupling_size_MHz": 0.146, "highest_NQR_line_MHz": 0.031}, "Ca2": {"Vzz_1e21_V_per_m2": 0.34, "asymmetry": 0.72, "isotope": "43Ca", "quadrupole_coupling_size_MHz": 0.339, "highest_NQR_line_MHz": 0.069}, "Mg": {"Vzz_1e21_V_per_m2": -0.52, "asymmetry": 0.0, "isotope": "25Mg", "quadrupole_coupling_size_MHz": 2.53, "highest_NQR_line_MHz": 0.758}, "In": {"Vzz_1e21_V_per_m2": 2.62, "asymmetry": 0.0, "Vzz_axis": "along c", "isotope": "115In", "quadrupole_coupling_size_MHz": 48.9, "highest_NQR_line_MHz": 8.16}}}, "structure": {"cell": {"a": 5.486, "c": 19.216}, "sites": [["Ca", "4e", 0, 0, 0.2488], ["Ca", "8g", 0, 0.5, 0.1007], ["Mg", "2a", 0, 0, 0], ["In", "2b", 0, 0, 0.5]], "relaxed_in": "r²SCAN", "starting_structure": "a calculated one from the Alexandria database"}, "ground_state": {"method": "r²SCAN", "program": "dft", "energy_above_hull_meV_per_atom": 41, "magnetic_order": "none"}, "notes_on_the_results": {"notes": ["By Löwdin's projections, In's p orbital along the axis of Vzz holds 1.02 electrons, and the two across it 1.06 each on average. These counts move charge from anions to cations, so they compare only between sites with like neighbours, and to about 0.03 electron. In our tests an imbalance of under 0.2 electron followed the gradient poorly.", "At Ca1, Ca2 and Mg, a coarser mesh of k-points may change the gradient by up to a quarter, or by 0.04 × 10²¹ V/m² where it is small."]}, "run_times": {"this_property": ["r²SCAN single point with electric field gradients (8 atoms, 1,728 k-points): 14 s on 16 vCPUs (AMD EPYC).", "r²SCAN single point with electric field gradients (8 atoms, 800 k-points): 23 s on 4 vCPUs (AMD EPYC).", "r²SCAN single point (8 atoms, 392 k-points): 21 s on 4 vCPUs (AMD EPYC).", "Together these used 6.7 vCPU-minutes."]}}